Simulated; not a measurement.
{"formula": "SrYZn2", "space_group": "P4/mmm", "property": "orbital make-up of the electronic states", "method": {"name": "r²SCAN, with Löwdin's projections of the states", "program": "our DFT code", "known_error": "In our tests on 61 crystals, our DFT code and VASP agreed within 0.05 eV on a centre and 1 point on a share nine times in ten, but another choice of orbitals often changes a share by 10 to 60% of itself, and typically moves a centre by 0.1 eV, or by 0.3 for an early metal's d and 0.7 for a metal's p."}, "notes": ["Our DFT code projects the states on free atoms' orbitals, made orthogonal by Löwdin's method, and our own script averages over energy, so counts and shares are approximate.", "A shell's centre is the mean energy of the middle 80% of its filled states, over all its element's atoms, and its marks are the means around their 10% and 90% points. Its count includes its share of the bonds, so a formally empty shell has one too.", "In our tests against measurement (in arXiv:1505.05245 and arXiv:2007.11150), r²SCAN put the d states of Zn and Cd 1.6 to 3.2 eV too high.", "Energies are from the Fermi level, and states are counted down to −17 eV. A shell may have gaps between its marks, so its centre is a mean and needn't be a level. Weight in a distant band can pull a mark far out, and the centre too.", "Densities of states are of both spins, and are converged to about 5%, except beside narrow peaks and in dips. Those at the Fermi level are averaged over about 0.1 eV, so beside a steep edge they take in its tail.", "The rest of the states lies in shells that aren't named, such as most elements' outer s, or in no orbital, as between the atoms. Most metals' empty p shells aren't projected on, so their neighbours' counts and shares take in part of that weight.", "The empty d shell of Sr is projected on for the shares, and not for the counts.", "The d shells of Sr and Y are wide enough to take in part of the neighbours' states, so their weight in the filled states and at the Fermi level can be too high."], "values": {"filled_shells": {"Y 4d": {"electrons_per_atom": 2.7, "centre_eV": -1.65, "lower_mark_eV": -4.6, "upper_mark_eV": -0.3}, "Zn 3d": {"electrons_per_atom": 10.0, "centre_eV": -7.2, "lower_mark_eV": -7.3, "upper_mark_eV": -7.1}}, "states_at_the_fermi_level_per_eV_per_atom": 0.73, "mean_states_per_eV_per_atom_in_ranges_from_the_fermi_level": {"−1.5 to 0 eV": 0.68, "−0.3 to 0 eV": 0.64, "0 to 0.3 eV": 0.69, "0 to 1.5 eV": 0.59}, "shares_at_the_fermi_level_percent": {"Y 4d": 39, "Sr 4d": 23, "Zn 3d": 1, "the rest": 37}, "states_at_the_fermi_level_per_eV_per_atom_of_its_element": {"Sr 4d": 0.66, "Y 4d": 1.15, "Zn 3d": 0.01}}, "structure": {"cell": {"a": 3.723, "c": 7.395}, "sites": [["Sr", "1a", 0, 0, 0], ["Y", "1b", 0, 0, 0.5], ["Zn", "2h", 0.5, 0.5, 0.2939]], "relaxed_in": "r²SCAN", "starting_structure": "a calculated one from the Alexandria database"}, "ground_state": {"method": "r²SCAN", "program": "our DFT code", "energy_above_hull_meV_per_atom": 64, "magnetic_order": "none"}, "notes_on_the_results": {"notes": ["Within 1.5 eV of the Fermi level the density of states, per eV and atom and averaged over about 0.1 eV, is highest (1.00) at −0.75 eV. It stays above half of that from −1.33 to +0.42 eV. Within 1.5 eV of the Fermi level it is lowest (0.34) at the lower end of that range."]}, "run_times": {"this_property": ["Our DFT code, r²SCAN single point with density of states, 2 runs (4 atoms, 500 k-points, 2,916-point k-mesh for the density of states): 20 to 21 s each on 4 vCPUs (AMD EPYC).", "Of these, the runs added for the analysis of the shells (methods run: r²SCAN) used 84 vCPU-seconds.", "Of these, the runs added for the analysis of the Fermi level (methods run: r²SCAN) used 80 vCPU-seconds.", "A calculation may also rest on runs that weren't added for it."]}}